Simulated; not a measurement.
{"series": "Binding of C₁₀H₁₂N₂O₈⁴⁻, to give M(I) with 1 × ethylenediaminetetraacetate, at a net charge of −3", "what_changes": "the element M", "about": "These values are gathered from the members' own records, and the series may have further members that aren't given here. A pair of members is compared in the methods that have both. The methods disagree on it if two put it in opposite orders, each by more than any stated margin, and it's otherwise too close to tell if one is within that margin. Signs are counted likewise. A percentage is null where the mean size is within the margin. Agreement between methods doesn't show that they're right.", "quantities": [{"quantity": "log₁₀ K of binding, with 12 outer waters", "methods_and_checks": ["Single points in def2-TZVPD and SMD water, with any CCSD(T) in a local approximation (DLPNO) and near its basis limit, on B3LYP-D4's structures and vibrations of the lowest forms that a learned potential proposed, at 25 °C. Any CCSD(T) has ωB97M-V's outer waters. All methods share their arrangements, which scatter by about 6 kJ/mol a solute, so small differences between members may be chance. Against 553 binding constants that were measured, or follow from measured constants, ωB97M-V's values with 12 outer waters were 2.5 powers of ten off on average (50% of their mean size), with a mean error of +1.8. The other methods' average misses were: PBE0-D3(BJ) 3.3, r²SCAN-D4 2.9, CCSD(T) 2.5 (on 131). Between like-charged cases that differ only in the ion or the ligand, the 2741 changes were off by 67% of their measured mean size, and 92% of the 1754 of a power of ten or more had the right sign. Within one oxidation state, the 2708 changes were off by 67% of their measured mean size, and 92% of the 1736 of a power of ten or more had the right sign. The check of ωB97M-V, whose marks were 2 powers of ten, 50% and 85%, was missed."], "members": [{"member": "Cu", "note": "[Cu(H₂O)₄]⁺ + C₁₀H₁₂N₂O₈⁴⁻ ⇌ [Cu(C₁₀H₁₂N₂O₈)(H₂O)]³⁻ + 3 H₂O.", "ωB97M-V": 17.8, "PBE0-D3(BJ)": 18.7, "r²SCAN-D4": 20.4}, {"member": "Ag", "note": "[Ag(H₂O)₄]⁺ + C₁₀H₁₂N₂O₈⁴⁻ ⇌ [Ag(C₁₀H₁₂N₂O₈)(H₂O)]³⁻ + 3 H₂O. Its record lists a doubt.", "ωB97M-V": 16.6, "PBE0-D3(BJ)": 17.0, "r²SCAN-D4": 17.9}, {"member": "Au", "note": "[Au(H₂O)₂]⁺ + C₁₀H₁₂N₂O₈⁴⁻ ⇌ [Au(C₁₀H₁₃N₂O₈)(OH)]³⁻ + H₂O.", "ωB97M-V": 13.8, "PBE0-D3(BJ)": 13.4, "r²SCAN-D4": 15.4}], "agreement": {"margin": 0.5, "all methods": {"on_each_member's_sign": {"agree": 3, "disagree": 0}, "on_each_pair's_order": {"agree": 3, "disagree": 0}}, "PBE0-D3(BJ) against ωB97M-V": {"on_each_member's_sign": {"agree": 3, "disagree": 0}, "on_each_pair's_order": {"agree": 3, "disagree": 0}, "mean_difference": 0.3, "mean_absolute_difference_as_percent_of_the_mean_size": 3.5, "mean_absolute_difference_in_changes_between_members_as_percent_of_their_mean_size": 32.5}, "r²SCAN-D4 against ωB97M-V": {"on_each_member's_sign": {"agree": 3, "disagree": 0}, "on_each_pair's_order": {"agree": 3, "disagree": 0}, "mean_difference": 1.83, "mean_absolute_difference_as_percent_of_the_mean_size": 11.4, "mean_absolute_difference_in_changes_between_members_as_percent_of_their_mean_size": 32.5}}}, {"quantity": "log₁₀ K of binding, with no outer waters", "methods_and_checks": ["Single points in def2-TZVPD and SMD water, with any CCSD(T) in a local approximation (DLPNO) and near its basis limit, on B3LYP-D4's structures and vibrations of the lowest forms that a learned potential proposed, at 25 °C. Each species' form was chosen by ωB97M-V, allowing for outer waters, and so needn't be its lowest without them, or in another method. Against 553 binding constants that were measured, or follow from measured constants, ωB97M-V's values with no outer waters were 9.3 powers of ten off on average (185% of their mean size), with a mean error of +9.3. The other methods' average misses were: PBE0-D3(BJ) 10.0, r²SCAN-D4 10.1, LC-ωPBE-D3(BJ) 10.4, CCSD(T) 9.1 (on 188). Between like-charged cases that differ only in the ion or the ligand, the 2741 changes were off by 121% of their measured mean size, and 93% of the 1754 of a power of ten or more had the right sign. Within one oxidation state, the 2708 changes were off by 120% of their measured mean size, and 93% of the 1736 of a power of ten or more had the right sign. The check of ωB97M-V, whose marks were 2 powers of ten, 50% and 85%, was missed."], "members": [{"member": "Cu", "note": "[Cu(H₂O)₄]⁺ + C₁₀H₁₂N₂O₈⁴⁻ ⇌ [Cu(C₁₀H₁₂N₂O₈)(H₂O)]³⁻ + 3 H₂O.", "ωB97M-V": 22.7, "PBE0-D3(BJ)": 23.7, "r²SCAN-D4": 25.5, "LC-ωPBE-D3(BJ)": 24.7}, {"member": "Ag", "note": "[Ag(H₂O)₅]⁺ + C₁₀H₁₂N₂O₈⁴⁻ ⇌ [Ag(C₁₀H₁₂N₂O₈)(H₂O)]³⁻ + 4 H₂O. Its record lists a doubt.", "ωB97M-V": 20.8, "PBE0-D3(BJ)": 21.8, "r²SCAN-D4": 22.5, "LC-ωPBE-D3(BJ)": 22.9}, {"member": "Au", "note": "[Au(H₂O)₂]⁺ + C₁₀H₁₂N₂O₈⁴⁻ ⇌ [Au(C₁₀H₁₃N₂O₈)(OH)]³⁻ + H₂O.", "ωB97M-V": 20.3, "PBE0-D3(BJ)": 22.2, "r²SCAN-D4": 25.0, "LC-ωPBE-D3(BJ)": 21.2}], "agreement": {"margin": 0.5, "all methods": {"on_each_member's_sign": {"agree": 3, "disagree": 0}, "on_each_pair's_order": {"agree": 1, "disagree": 1, "too_close_to_tell": 1}}, "PBE0-D3(BJ) against ωB97M-V": {"on_each_member's_sign": {"agree": 3, "disagree": 0}, "on_each_pair's_order": {"agree": 2, "disagree": 0, "too_close_to_tell": 1}, "mean_difference": 1.3, "mean_absolute_difference_as_percent_of_the_mean_size": 6.1, "mean_absolute_difference_in_changes_between_members_as_percent_of_their_mean_size": 37.5}, "r²SCAN-D4 against ωB97M-V": {"on_each_member's_sign": {"agree": 3, "disagree": 0}, "on_each_pair's_order": {"agree": 1, "disagree": 0, "too_close_to_tell": 2}, "mean_difference": 3.07, "mean_absolute_difference_as_percent_of_the_mean_size": 14.4, "mean_absolute_difference_in_changes_between_members_as_percent_of_their_mean_size": 125.0}, "LC-ωPBE-D3(BJ) against ωB97M-V": {"on_each_member's_sign": {"agree": 3, "disagree": 0}, "on_each_pair's_order": {"agree": 2, "disagree": 0, "too_close_to_tell": 1}, "mean_difference": 1.67, "mean_absolute_difference_as_percent_of_the_mean_size": 7.8, "mean_absolute_difference_in_changes_between_members_as_percent_of_their_mean_size": 50.0}}}, {"quantity": "the product's shortest bond from the centre to that ligand, in Å", "methods_and_checks": ["B3LYP-D4 in C-PCM water, with no outer waters. Each species' form was chosen by ωB97M-V, allowing for outer waters, and so needn't be its lowest without them, or in another method."], "members": [{"member": "Cu", "note": "In [Cu(C₁₀H₁₂N₂O₈)(H₂O)]³⁻.", "B3LYP-D4": 2.155}, {"member": "Ag", "note": "In [Ag(C₁₀H₁₂N₂O₈)(H₂O)]³⁻.", "B3LYP-D4": 2.407}, {"member": "Au", "note": "In [Au(C₁₀H₁₃N₂O₈)(OH)]³⁻.", "B3LYP-D4": 2.052}]}]}